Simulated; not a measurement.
{"title": "the first reaction of F₂ near the Ge–Ge chain bond of (*Ge)(*GeH)₂GeH, on Ge(110), with one H on each top Ge atom", "sort": "an etchant's first reaction at a bond", "process": "chemical etching, by neutral molecules or atoms in a vacuum, with no ions, light or solvent", "equation": "the surface + F₂(g) → F (on its neighbour Ge57) + F (on the site's own Ge49), with the surface's Ge40–Ge57 and Ge45–Ge49 parted", "notation": "A star marks an atom that is bound to the rest of the solid, a dot a dangling bond, and (g) one molecule or atom in the gas.", "surface": "Ge(110), with one H on each top Ge atom.", "molecules": ["F₂, fluorine"], "method": {"slab": "The slab was cut from the bulk crystal, with 5 atomic layers and an H-capped back. The lowest layer and its H are held. For this record DFT relaxed all but the 24 held atoms of the slab's 84 (Ge₆₀H₂₄), in a periodic cell of 12.00 by 11.31 Å at 90° (1.36 nm²) that is 25 Å high. The cell's sides and the held atoms' places were set beforehand, with our DFT code, another plane-wave PAW code.", "dft": "Plane-wave PAW DFT in VASP 6.6.1, with a cutoff of 500 eV, a 2×2 mesh of k-points shifted from Γ by 0.5 and 0.5 of a step, Gaussian smearing of 0.01 eV and a dipole correction. Each gas is one molecule in a box, at the same cutoff. The PAW datasets are VASP's F_GW_new, Ge_GW, Ge_d and H_GW, whose projectors are applied in real space on slabs. Of an element's two, the one with the d shell as valence is for its atoms in the bonds that the search named, those that leave, those bound to N, O or F before the step, and a gas's. Structures were converged on r²SCAN+rVV10's own forces, to 0.045 eV/Å unless a doubt says otherwise, by our optimiser, in which a learned potential only chooses the next point. Each energy is then a single point from a fresh start, with its total moment held at a whole number. Where a closed shell on a slab had orbitals that polarise easily, or a narrow gap, a start with opposed moments was tried too, and a triplet if that won, if the gap was narrow or, in r²SCAN+rVV10, if one atom had filled and empty levels close together. A molecule with a small gap was tried at other total moments. Other methods began from r²SCAN+rVV10's moments, and on a slab kept an open shell's total. The lowest state is given, and that search can miss a lower one. The values in HSE06-D3(BJ), rev-vdW-DF2 and RPBE are such single points on r²SCAN+rVV10's structures, and not those methods' own minima or saddles. RPBE has no dispersion term, so can put a state that dispersion binds, as it does a large adsorbed molecule, far too high. Short launches in RPBE start each run, seed its spins, and print the charges of r²SCAN+rVV10's orbitals, which they then hold still. Their energies and forces, of which VASP can warn, aren't used. HSE06's exact exchange is on VASP's coarser grid (PRECFOCK = Fast), which by an estimate puts about 1% of such cases off by 0.02 to 0.05 eV, or over 10% of a small value.", "search": "Paths were searched with the potential PET-MAD (PET-MAD-S 1.6, learned from r²SCAN without spin), with D3(BJ) added. From 5 choices of reacting atoms it relaxed 80 poses with the bonds half made, tried to climb from 16 of them to saddles, and drove the bonds from 10 other starts, and found 10 paths, repeats included. The choices were of these sorts: end on; side on. One of the lowest paths was then tried in DFT. A lower path, or another reaction altogether, may exist. Any barrier between the gas and the path's start wasn't searched for in DFT. Beside those counts, a second search from 40 new starts, with another learned potential, offered DFT no further path. Paths that begin after some other reaction were refused.", "zero_point_terms": "They are harmonic, from the vibrations of 12 atoms at and around the reacting bonds, with all the others held. DFT's are from central differences of 0.03 Å, which soften the turning of an X–H, so that a free H₂'s or HF's reads up to about 200i cm⁻¹. "}, "known_errors": ["Where 17 saddles from the same search were set against experiments, mostly for small molecules on silicon and metals, r²SCAN+rVV10's energy from the gas was off by 0.38 eV on average (70% of their mean size), and too low in 16. Against seven measured activation energies of eliminations from silanes, halodisilanes and germanes in the gas, r²SCAN+rVV10 with zero-point terms was off by 0.18 eV on average (8%), and missed our mark on the changes between like reactions (0.28 eV off, or about 100% of their mean size). On those molecules ωB97M-V (7%) and CCSD(T) (5%) met our marks. The highest step of one atom's removal didn't predict the measured activation energies of eight whole etches of Si and SiO₂, and missed our mark. Three of those, all by halogens or their atoms, had a stage for which no path to a stable product was found, and the other five were off by 0.8 eV on average (about 80%). These checks, and any counts of repeated searches, are from calculations in our DFT code, another code. The quickest 26 of 28 steps that were searched afresh in both codes had the same sort of outcome, though in one a search found only a part of the path. Their r²SCAN+rVV10 barriers and other energies differed by a mean 0.018 eV (under 2%), and by at most 0.05 eV but for two reaction energies (0.13 and 0.28 eV), whose searches probably found different products. The other 2 weren't compared.", "In a random 44 steps with a whole barrier, a harder search from another seed moved that by a mean 0.04 eV (3%), and lowered no highest saddle by over 0.05 eV, but in two it found only a barrier 0.3 or 0.5 eV (5 or 48%) higher. Of eight with a partial or stray path, it lowered one by 1.05 eV (75% of those barriers' mean). Of 11 with no barrier, it gave a saddle in one. ", "Energies are electronic ones, extrapolated to no smearing, with no zero-point, thermal or entropy terms and no spin–orbit coupling. They hold for this slab and coverage, and the slab's size wasn't varied for this case.", "Only this bond was searched, so the etchant may react more easily at another. "], "doubts": ["Some of these results are doubtful; see the notes after them."], "reacting_bonds": {"mechanism_searched": "A search for the cleavage of just this bond found no path from the whole etchant and surface. So this one asked only for one F–F bond's parting beside it, and the equation tells what followed. A further try then did find a path for that cleavage, which has a record of its own.", "how_the_search_began": "side on", "bonds_to_break": ["F85–F86"], "pairs_that_the_search_drew_together": ["Ge49–F85", "Ge57–F86"], "bonds_free_to_break_or_stay": ["Ge49–Ge57"]}, "outcome": "No barrier was found along this path. DFT followed it downhill to the reacted state. It starts 0.32 eV below the reactants apart, with the gas's nearest atom 2.9 Å from one of the surface's.", "values": [{"quantity": "barrier from the path's start to its end", "definition": "No saddle was found, in r²SCAN+rVV10. The other methods didn't test that.", "eV": {"r²SCAN+rVV10": 0.0}}, {"quantity": "reaction energy", "definition": "The energy of the path's end less that of the reactants apart. It's negative where the step releases energy. The product is the minimum in which this path ends, and may not be the lowest.", "eV": {"r²SCAN+rVV10": -3.82, "HSE06-D3(BJ)": -3.59, "rev-vdW-DF2": -3.85, "RPBE": -3.67}, "agreement": "The slab's 3 methods with dispersion agree on the sign, and span 0.26 eV, or 7% of r²SCAN+rVV10's value. RPBE, without dispersion, has the same sign as r²SCAN+rVV10.", "zero_point_term_to_add_eV": {"r²SCAN+rVV10": 0.02}}], "states": {"about": "All of these are r²SCAN+rVV10's, unless a key names another method. An atom's number is its place in the cell, and a bonded neighbour is any atom within about 1.3 times the sum of the covalent radii, which at a saddle can be a mere contact. Energies count from the surface before the step, with any arriving gas far away. Stiff vibrations are the harmonic ones above 1300 cm⁻¹, of the atoms around the reacting bonds alone. An atom's moment is that within its Voronoi cell. A slab's gap and edges are those of the whole thin slab at its k-points, surface states and underside included, so they aren't the material's own. Those points omit Γ, so they can overstate even the slab's gap, and serve only to compare states. Where a molecule has no bound empty level, its LUMO is a state of its box. The dipole is the whole cell's, and is positive where its positive end is on top. Bader's charges are left out where their basins were doubtful, and on a slab with covalent bonds between like atoms, where their signs can mislead. Hirshfeld's are on another scale, and are usually several times smaller. ", "in_order": [{"state": "the surface before the step", "is": "a minimum", "lengths_Å": {"Ge49–Ge57": 2.43}, "stiff_vibrations_per_cm": [2039, 2040, 2044, 2063], "bonded_neighbours_Å": {"Ge49": "H73 1.54, Ge55 2.43, Ge57 2.43, Ge45 2.44", "Ge57": "H81 1.54, Ge49 2.43, Ge51 2.43, Ge40 2.44"}, "hirshfeld_charges_e": {"Ge49": 0.06, "Ge57": 0.06}, "gap_eV": {"r²SCAN+rVV10": 2.13, "HSE06-D3(BJ)": 2.47}, "band_edges_from_the_vacuum_eV": {"r²SCAN+rVV10": {"highest_filled": -4.97, "lowest_empty": -2.84}, "HSE06-D3(BJ)": {"highest_filled": -5.13, "lowest_empty": -2.66}}, "dipole_e_Å": 0.0}, {"state": "the arriving gas", "is": "a molecule of F₂", "lengths_Å": {"F85–F86": 1.4}, "bonded_neighbours_Å": {"F85": "F86 1.40", "F86": "F85 1.40"}, "hirshfeld_charges_e": {"F85": 0.0, "F86": 0.0}, "homo_lumo_gap_eV": {"r²SCAN+rVV10": 4.66, "HSE06-D3(BJ)": 7.13}}, {"state": "the path's start", "is": "no minimum, but the point from which DFT's free relaxation began, as the potential's search placed it", "energy_eV": -0.32, "lengths_Å": {"F85–F86": 1.69, "Ge49–F85": 3.51, "Ge57–F86": 3.42, "Ge49–Ge57": 2.43}}, {"state": "the path's end", "is": "a minimum", "energy_eV": -3.82, "lengths_Å": {"F85–F86": 3.2, "Ge49–F85": 1.77, "Ge57–F86": 1.77, "Ge49–Ge57": 2.46}, "stiff_vibrations_per_cm": [2042, 2048, 2052, 2073], "bonded_neighbours_Å": {"Ge49": "H73 1.54, F85 1.77, Ge55 2.44, Ge57 2.46", "Ge57": "H81 1.54, F86 1.77, Ge51 2.44, Ge49 2.46", "F85": "Ge49 1.77", "F86": "Ge57 1.77"}, "hirshfeld_charges_e": {"Ge49": 0.23, "Ge57": 0.23, "F85": -0.25, "F86": -0.25}, "moments_muB": {"cell": 0.0, "Ge45": -0.48, "Ge40": 0.48}, "gap_eV": {"r²SCAN+rVV10": 0.78, "HSE06-D3(BJ)": 1.1}, "dipole_e_Å": -0.71, "other_bonds_since_the_reactants": "Ge40–Ge57 and Ge45–Ge49 parted"}]}, "structures": {"about": "Positions in Å of the reacting groups and the atoms that hold them, with the vacuum along +z. The minima and saddles are r²SCAN+rVV10's. The slab is periodic in its plane, so two bonded atoms may be printed a cell apart.", "the path's start": "Ge40 7.99 4.20 13.30; Ge45 6.00 0.04 13.29; Ge49 6.00 1.42 15.32; Ge51 9.99 1.43 15.27; Ge55 4.01 2.81 15.27; Ge57 7.99 2.82 15.33; H73 5.99 0.49 16.54; H81 8.01 3.76 16.54; F85 6.49 2.45 18.64; F86 7.99 1.68 18.56", "the path's end": "Ge40 7.99 4.23 13.21; Ge45 6.01 0.01 13.20; Ge49 5.83 1.71 16.28; Ge51 10.06 1.31 15.31; Ge55 3.94 2.92 15.30; Ge57 8.16 2.50 16.29; H73 5.73 0.18 16.07; H81 8.26 4.02 16.10; F85 5.41 1.90 17.98; F86 8.58 2.28 17.99"}, "notes_on_the_results": {"doubts": ["By the path's end, Ge40–Ge57 and Ge45–Ge49 parted too. The search didn't ask for that, and the energies include it."]}, "run_times": ["search for the step's paths with the learned potential PET-MAD and D3(BJ), 2 runs (86 atoms): 855 to 4,488 s each on 16 vCPUs (AMD EPYC).", "starts for a second search with the learned potential PET-MAD and D3(BJ), 2 runs (86 atoms): 205 to 234 s each on 8 vCPUs (AMD EPYC, Intel Xeon).", "searches for saddles and their ends with a learned potential, and not DFT, 2 runs (86 atoms): 206 to 250 s each on one shared H100.", "search for the lowest product with the learned potential PET-MAD and D3(BJ) (86 atoms): 275 s on 16 vCPUs (AMD EPYC).", "search for open lines to the bond with the learned potential PET-MAD and D3(BJ) (86 atoms): 456 s on 16 vCPUs (AMD EPYC).", "first guesses at the step's saddles with the learned potential PET-MAD and D3(BJ) (86 atoms): 136 s on 16 vCPUs (Intel Xeon).", "relaxations with a learned potential, and not DFT (86 atoms): 38 s on one shared H100.", "checks of the proposed structures with the learned potential PET-MAD and D3(BJ) (86 atoms): 17 s on 8 vCPUs (Intel Xeon).", "search for an intact product with the learned potential PET-MAD and D3(BJ) (86 atoms): 208 s on 16 vCPUs (Intel Xeon).", "single points of a molecule or a capped cluster in HSE06-D3(BJ), ωB97M-V, r²SCAN+rVV10, in a triple-zeta basis, in PySCF, 2 runs (20 to 22 atoms): 169 to 223 s each on 16 vCPUs (AMD EPYC, Intel Xeon).", "single points of a molecule or a capped cluster in HSE06-D3(BJ), ωB97M-V, r²SCAN+rVV10, in a triple-zeta basis, in PySCF (2 atoms): 13 s on 8 vCPUs (AMD EPYC)."]}